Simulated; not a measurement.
{"formula": "Ti2Pd2Au", "space_group": "Cmcm", "property": "plasma frequency and Fermi velocity", "method": {"name": "r²SCAN", "program": "The DFT code and BoltzTraP2 26.3.1", "known_error": "In our tests on 28 metals, its plasma frequencies missed the measured ones by 13% in the median and were mostly too high, most of all in the magnets Fe and FeSn, at 1.7 and 2.6 times the measured."}, "notes": ["BoltzTraP2 interpolated the bands from 1470 irreducible k-points. The sums over the Fermi surface are at 300 K, without spin–orbit coupling. The plasma frequency is Drude's, unscreened. All electrons are taken to have one mean free path λ, which isn't calculated. Correlations that make electrons heavier are left out."], "values": {"plasma_frequency_eV": 2.92, "rms_fermi_velocity_1e5_m_per_s": 2.75, "resistivity_times_mean_free_path_1e-16_ohm_m2": 17.8, "lowest_plasma_frequency_eV": 2.73, "highest_plasma_frequency_eV": 3.1, "resistivity_times_mean_free_path_along_best_axis_1e-16_ohm_m2": 16.6, "resistivity_times_mean_free_path_along_worst_axis_1e-16_ohm_m2": 20.2}, "structure": {"cell": {"a": 14.371, "b": 4.744, "c": 4.662}, "sites": [["Ti", "8g", 0.1121, 0.2273, 0.25], ["Pd", "8g", 0.196, 0.7172, 0.25], ["Au", "4c", 0, 0.7037, 0.25]], "relaxed_in": "r²SCAN", "starting_structure": "a calculated one, made by putting other elements into a structure from the Materials Project or the Crystallography Open Database and relaxing it with the learned potential PET-OMat"}, "ground_state": {"method": "r²SCAN", "program": "dft", "energy_above_hull_meV_per_atom": 24, "magnetic_order": "none"}, "notes_on_the_results": {"notes": ["The plasma frequency is 3.10 eV along c, 2.92 along b and 2.73 along a, with a root mean square of 2.92. On their own k-mesh, these sums have 0.69 states per eV and atom at the Fermi level.", "The resistivity times λ is 16.6 × 10⁻¹⁶ Ω m² along c, 16.9 along a and 20.2 along b, with a harmonic mean of 17.8."]}, "run_times": {"this_property": ["r²SCAN single point with band energies, 8 runs (10 atoms, 270 k-points): from 11 s (bands at 99 k-points) to 21 s (bands at 320 k-points) on 16 vCPUs, summing to 2.2 min.", "BoltzTraP2, band interpolation and Boltzmann transport, 4 runs (10 atoms): from 3 s (6 bands, 99 irreducible k-points) to 13 s (7 bands, 1,470 irreducible k-points) on 4 vCPUs (AMD EPYC), summing to 22 s.", "Together these used 36 vCPU-minutes."]}}